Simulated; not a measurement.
{"formula": "Fe6CoNi", "space_group": "R-3m", "property": "electric field gradients and quadrupole couplings", "method": {"name": "r²SCAN", "program": "our DFT code", "known_error": "In our tests on 74 crystals, none a known magnet or with a U, 83 quadrupole couplings lay typically 10% from the measured ones, but small ones can be far off, and in four salts with nearly degenerate d orbitals Fe's Mössbauer splittings were mostly 1.6 to 3 times too large."}, "notes": ["The gradients are for atoms at rest. Vzz is the tensor's principal value of largest size. A coupling is the size of eQVzz/h, for the isotope's tabulated quadrupole moment Q (Stone, IAEA, INDC(NDS)-0833, 2021). A site's number counts its element's sites in the structure's order.", "The gradient at Ni is less sure than the known error says. In our repeats of gradients over 0.3 × 10²¹ V/m² that passed our other checks, our DFT code's and VASP's sizes differed by over a quarter at 17 of 48 sites of Ni and 12 of 44 of Ir, against 4% of all others.", "The gradients are those of the magnetic state, whose order, uneven filling of the orbitals or slight distortion can give a site a gradient or an asymmetry that the structure's symmetry forbids. Where it makes a site's atoms differ, the largest is given. An NQR line leaves out the hyperfine field of that order, which would split it.", "The remaining notes are on the crystal's structure and ground state.", "r²SCAN puts the magnetic metals Cr, Fe and Co too low in energy beside many of their compounds, so one that has been made can seem unstable, most of all where that element is among its competing phases.", "r²SCAN can give a metal moments that are too large, or that the real one lacks, and can choose the wrong order."], "caution": "Some of these results are doubtful; see the notes after them.", "structure": {"cell": {"a": 4.02, "c": 19.723}, "sites": [["Fe", "6c", 0, 0, 0.124], ["Fe", "6c", 0, 0, 0.249], ["Fe", "6c", 0, 0, 0.374], ["Co", "3a", 0, 0, 0], ["Ni", "3b", 0, 0, 0.5]], "relaxed_in": "r²SCAN", "starting_structure": "a calculated one from the Alexandria database"}, "values": {"sites": {"Fe1": {"Vzz_1e21_V_per_m2": -0.66, "asymmetry": 0.0}, "Fe2": {"Vzz_1e21_V_per_m2": 0.2, "asymmetry": 0.0}, "Fe3": {"Vzz_1e21_V_per_m2": 0.71, "asymmetry": 0.0}, "Co": {"Vzz_1e21_V_per_m2": 0.33, "asymmetry": 0.0, "Vzz_axis": "along c (towards a neighbouring Fe)", "isotope": "59Co", "quadrupole_coupling_size_MHz": 3.33, "highest_NQR_line_MHz": 0.713}, "Ni": {"Vzz_1e21_V_per_m2": -0.25, "asymmetry": 0.0, "isotope": "61Ni", "quadrupole_coupling_size_MHz": 0.97, "highest_NQR_line_MHz": 0.485}}}, "ground_state": {"method": "r²SCAN", "program": "our DFT code", "energy_above_hull_meV_per_atom": 12, "magnetic_order": "ferromagnetic"}, "notes_on_the_results": {"notes": ["By Löwdin's projections, Co's d orbitals hold 7.77 electrons, and dxy + dx²−y² − (dxz + dyz)/2 − dz² is +0.01, with z along the axis of Vzz. These counts move charge from anions to cations, so they compare only between sites with like neighbours, and to about 0.03 electron. A positive imbalance makes Vzz more positive, but uneven p orbitals, which aren't counted, often outweigh it.", "At Fe1, Fe2, Fe3 and Ni, a coarser mesh of k-points may change the gradient by up to a quarter, or by 0.04 × 10²¹ V/m² where it is small."]}, "run_times": {"this_property": ["Our DFT code, r²SCAN single point with electric field gradients, 2 runs (8 atoms, spin-polarised): 60 s (2,048 k-points) and 94 s (4,000 k-points) on 16 vCPUs (AMD EPYC).", "Our DFT code, r²SCAN single point (8 atoms, 864 k-points, spin-polarised): 62 s on 4 vCPUs (AMD EPYC).", "Together these used 45 vCPU-minutes."]}}